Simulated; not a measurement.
{"formula": "Co3CuAl4", "space_group": "P4/mmm", "property": "magnetic moments under pressure", "method": {"name": "r²SCAN, from cells of slightly less and more volume with the shape and atoms relaxed, at 0 K", "program": "dft", "known_error": "In our tests of r²SCAN on three strongly magnetic metals, the net moment's fall with pressure was within 12% of the measured one in two of them, but three times too small in YFe₂, and in 29 crystals whose d ln m/d ln V was 1 or more, another meta-GGA found no magnetic order in half, and typically differed by a factor of two in the rest."}, "notes": ["The remaining notes are on the crystal's structure and ground state.", "r²SCAN puts the magnetic metals Cr, Fe and Co too low in energy beside many of their compounds, so one that has been made can seem unstable, most of all where that element is among its competing phases.", "r²SCAN can give a metal moments that are too large, or that the real one lacks, and can choose the wrong order."], "caution": "The crystal's structure or ground state is in some doubt; see the notes after the results.", "values": {"log_moment_slope_with_log_volume": 3.49, "hydrostatic_bulk_modulus_GPa": 163}, "structure": {"cell": {"a": 2.841, "c": 11.66}, "sites": [["Co", "1a", 0, 0, 0], ["Co", "2g", 0, 0, 0.2448], ["Cu", "1b", 0, 0, 0.5], ["Al", "2h", 0.5, 0.5, 0.1215], ["Al", "2h", 0.5, 0.5, 0.3637]], "relaxed_in": "r²SCAN", "starting_structure": "a calculated one from the Alexandria database"}, "ground_state": {"method": "r²SCAN", "program": "dft", "energy_above_hull_meV_per_atom": 5, "magnetic_order": "antiferromagnetic"}, "notes_on_the_results": {"notes": ["With 2% less and more volume (steps of 0.02 in ln V), and the shape and atoms relaxed, in the same magnetic order, the pressure changes by +3.42 and −3.12 GPa, which is a bulk modulus of 163 GPa. Each 1% of volume changes a by 0.32% and c by 0.37%.", "The integral of the spin density's size, which is 0.30 μB per atom, changes by −7.00% when squeezed and by +6.95% when stretched, so d ln m/d ln V is 3.49.", "The remaining notes are on the crystal's structure and ground state.", "In its magnetic order, a distortion strains the crystal by up to 1.0%, which is averaged out in the structure that is given."]}, "run_times": {"this_property": ["r²SCAN relaxation in a fixed cell, 6 runs (16 atoms, 486 k-points, spin-polarised): from 16 s (1 step) to 74 s (4 steps) on 16 vCPUs, summing to 3.8 min."]}}